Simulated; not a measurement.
{"formula": "CsKCuCl4", "space_group": "P2_1/m", "property": "effective masses", "method": {"name": "r²SCAN+rVV10 without spin–orbit coupling or phonons, as the bare bands' conductivity masses, averaged over each edge's carriers at 300 K", "program": "The DFT code and BoltzTraP2 26.3.1"}, "notes": ["A carrier's mass is the harmonic mean over directions.", "The distance to the next band is the least at one k-point, among the states within 0.1 eV of the edge.", "The masses are averaged over magnetic domains.", "The moments are held in their order, which a real crystal may have lost at 300 K. Another order, even of nearly the same energy, can halve or double a heavy mass.", "Values are capped at 50 mₑ. A heavier mass is only rough, and the interpolation's noise can make it far too light.", "The remaining notes are on the crystal's structure and ground state.", "Without a U, the gap in r²SCAN+rVV10 of a compound with moments on an open d shell can be several times too narrow.", "r²SCAN+rVV10 can choose the wrong magnetic order, or give one to a crystal that really has none."], "caution": "Some of these results are doubtful; see the notes after them.", "values": {"electron_mass_mₑ": "over 50", "electron_masses_by_direction_mₑ": {"at 4° from c": "over 50", "along b": "over 50", "at 4° from the normal to the bc plane": "over 50"}, "electron_density_of_states_mass_mₑ": 20, "effective_density_of_conduction_states_at_300_K_per_cm3": 2.2e+21, "distance_to_the_next_conduction_band_of_its_spin_eV": 0.0, "hole_mass_mₑ": 2.7, "hole_masses_by_direction_mₑ": {"along b": 0.96, "at 13° from the normal to the bc plane": 17, "at 13° from c": 34}, "hole_density_of_states_mass_mₑ": 5.0, "effective_density_of_valence_states_at_300_K_per_cm3": 2.8e+20, "distance_to_the_next_valence_band_of_its_spin_eV": 0.01}, "structure": {"cell": {"a": 6.028, "b": 7.289, "c": 9.305, "beta": 100.42}, "sites": [["Cs", "2e", 0.2443, 0.25, 0.4081], ["K", "2e", 0.6719, 0.25, 0.9604], ["Cu", "2e", 0.1266, 0.25, 0.7905], ["Cl", "2e", 0.1935, 0.25, 0.0358], ["Cl", "2e", 0.799, 0.25, 0.6355], ["Cl", "4f", 0.2783, 0.518, 0.7467]], "relaxed_in": "r²SCAN+rVV10", "starting_structure": "a calculated one from the Alexandria database"}, "ground_state": {"method": "r²SCAN+rVV10", "program": "dft", "energy_above_hull_meV_per_atom": 33, "magnetic_order": "antiferromagnetic", "kind_of_order_is_decided_in_this_method": false}, "notes_on_the_results": {"notes": ["Electrons: 82 mₑ at 4° from c, 110 along b and 160 at 4° from the normal to the bc plane, with a harmonic mean of 110. Their density-of-states mass, with all bands and valleys, is 20.0 mₑ. At the edge's own wavevector, the next band of its spin lies 0.04 eV higher. Among the states within 0.1 eV of the edge, that vertical distance falls to zero.", "The gap of these bands, 0.68 eV, is well under HSE06's, 2.45, but HSE06 can overstate the gaps of such compounds, so either may be the nearer.", "The magnetic cell is twice as large as the crystal's primitive cell. That folds the bands, so the next band can be the same one, brought from another wavevector.", "The remaining notes are on the crystal's structure and ground state.", "The magnetic order is undecided, since the lowest states are too close to rank with confidence.", "The gap depends on the order: in r²SCAN+rVV10 and on the same k-points, another state, with a net moment of 1.0 μB per formula unit, has a gap that is 0.22 eV narrower."], "on_the_method": {"known_error": "We have no test on magnets or on bands as narrow as its electrons', whose masses depend strongly on the functional, and whose real carriers often hop as small polarons."}}, "run_times": {"this_property": ["r²SCAN+rVV10 single point with band energies, 8 runs (28 atoms, 48 k-points, spin-polarised): from 19 s (bands at 1 k-point) to 4.7 min (bands at 292 k-points) on 16 vCPUs, summing to 22 min.", "BoltzTraP2, band interpolation and Boltzmann transport (28 atoms, 16 bands, 555 irreducible k-points): 5 s on 4 vCPUs (Intel Xeon).", "Together these used 5.8 vCPU-hours."]}}